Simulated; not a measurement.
{"formula": "Mg2MnAl3S8", "space_group": "R-3m", "property": "phonon spectrum", "method": {"name": "harmonic phonons by finite displacements in r²SCAN", "program": "The DFT code for the forces and phonopy 4.13 for the interpolation, with our own scripts for the force constants and sums", "known_error": "In our tests on crystals that r²SCAN makes magnetic metals, the highest optical frequency at Γ, without any longitudinal shift, was typically 4% from the measured one and at worst 19% (12 crystals), but it gave a stable ferromagnet (hcp Co) a large imaginary mode in two programs."}, "notes": ["The force constants are from frozen waves at 4 distinct wavevectors, on a superlattice that is at least 14 Å across.", "The electrons are smeared by 0.15 eV, which weakens any anomaly that comes from the Fermi surface.", "The sums over the modes are given whether or not the crystal survives to each temperature, and leave out anharmonicity, thermal expansion, the electrons' part and the spins' part.", "The k-points can move a metal's low modes far: in our tests a denser mesh raised one by half in one metal, and made a large imaginary one real in another.", "An instability that the Fermi surface causes between the calculated wavevectors could be missed, as could a weak one to a uniform strain.", "The Debye temperature is that of a Debye spectrum with the same mean frequency, and can lie far from the usual one, which rests on the sound waves.", "The dispersion's lines are in the reciprocal axes of the conventional cell, and run from Γ up to the wave that doubles the primitive cell. A point with * is interpolated, which is least sure for the lowest branches, and can make a real mode imaginary.", "Wavevectors q are in the reciprocal axes of the conventional cell.", "The remaining notes are on the crystal's structure and ground state.", "Without a U, r²SCAN can turn an insulating sulfide or selenide with moments into a metal, as r²SCAN did GaV₄S₈ in our tests, though most such metals had no gap in HSE06 either.", "r²SCAN can give a metal moments that are too large, or that the real one lacks, and can choose the wrong order."], "caution": "The crystal's structure or ground state is in some doubt; see the notes after the results.", "values": {"has_imaginary_modes": false, "highest_frequency_cm-1": 445, "optical_frequencies_at_gamma_cm-1": [115, 115, 125, 125, 133, 144, 153, 153, 179, 180, 180, 188, 188, 190, 198, 198, 266, 266, 270, 278, 288, 292, 292, 302, 302, 316, 316, 337, 349, 349, 368, 373, 373, 375, 392, 392, 395, 405, 415], "frequencies_at_zone_boundary_cm-1": {"q = (0, 0, 3/2)": [54, 54, 102, 102, 125, 127, 157, 157, 169, 176, 176, 192, 192, 192, 211, 220, 220, 223, 223, 233, 241, 245, 245, 278, 285, 285, 285, 295, 295, 305, 305, 333, 333, 352, 354, 375, 375, 383, 383, 408, 423, 445], "q = (0, 1/2, 1)": [64, 93, 114, 115, 118, 142, 150, 153, 170, 172, 185, 187, 188, 201, 202, 206, 216, 234, 236, 236, 253, 259, 261, 274, 274, 280, 284, 289, 295, 315, 321, 327, 352, 357, 366, 374, 374, 378, 378, 385, 416, 425], "q = (1/2, 0, 1/2)": [70, 72, 76, 104, 118, 141, 146, 158, 161, 176, 180, 191, 195, 198, 205, 221, 230, 237, 239, 241, 247, 248, 269, 270, 282, 282, 295, 304, 304, 307, 308, 317, 333, 361, 363, 373, 376, 380, 397, 412, 415, 419]}, "dispersion_cm-1": {"(ζ, 0, 0)": {"ζ = 0": [0, 0, 0, 115, 115, 125, 125, 133, 144, 153, 153, 179, 180, 180, 188, 188, 190, 198, 198, 266, 266, 270, 278, 288, 292, 292, 302, 302, 316, 316, 337, 349, 349, 368, 373, 373, 375, 392, 392, 395, 405, 415], "ζ = 3/4*": [52, 92, 107, 109, 121, 130, 142, 163, 164, 166, 170, 192, 195, 199, 205, 211, 212, 222, 226, 227, 248, 255, 271, 277, 277, 285, 287, 298, 301, 307, 315, 325, 337, 353, 366, 376, 377, 380, 389, 408, 418, 426], "ζ = 3/2": [64, 93, 114, 115, 118, 142, 150, 153, 170, 172, 185, 187, 188, 201, 202, 206, 216, 234, 236, 236, 253, 259, 261, 274, 274, 280, 284, 289, 295, 315, 321, 327, 352, 357, 366, 374, 374, 378, 378, 385, 416, 425]}, "(ζ, ζ, 0)": {"ζ = 0": [0, 0, 0, 115, 115, 125, 125, 133, 144, 153, 153, 179, 180, 180, 188, 188, 190, 198, 198, 266, 266, 270, 278, 288, 292, 292, 302, 302, 316, 316, 337, 349, 349, 368, 373, 373, 375, 392, 392, 395, 405, 415], "ζ = 1/3*": [66, 98, 103, 118, 120, 138, 150, 156, 166, 175, 182, 182, 206, 206, 209, 217, 223, 227, 233, 234, 242, 254, 259, 276, 281, 283, 289, 289, 300, 310, 314, 318, 349, 353, 370, 373, 377, 383, 386, 395, 415, 420], "ζ = 1/2": [64, 93, 114, 115, 118, 142, 150, 153, 170, 172, 185, 187, 188, 201, 202, 206, 216, 234, 236, 236, 253, 259, 261, 274, 274, 280, 284, 289, 295, 315, 321, 327, 352, 357, 366, 374, 374, 378, 378, 385, 416, 425]}, "(0, 0, ζ)": {"ζ = 0": [0, 0, 0, 115, 115, 125, 125, 133, 144, 153, 153, 179, 180, 180, 188, 188, 190, 198, 198, 266, 266, 270, 278, 288, 292, 292, 302, 302, 316, 316, 337, 349, 349, 368, 373, 373, 375, 392, 392, 395, 405, 415], "ζ = 3/4*": [38, 38, 95, 108, 108, 130, 150, 150, 160, 162, 162, 182, 182, 191, 198, 198, 201, 209, 209, 219, 262, 262, 284, 286, 286, 289, 301, 301, 303, 313, 313, 339, 339, 353, 371, 374, 374, 388, 388, 407, 410, 432], "ζ = 3/2": [54, 54, 102, 102, 125, 127, 157, 157, 169, 176, 176, 192, 192, 192, 211, 220, 220, 223, 223, 233, 241, 245, 245, 278, 285, 285, 285, 295, 295, 305, 305, 333, 333, 352, 354, 375, 375, 383, 383, 408, 423, 445]}}, "density_of_states": {"bin_width_cm-1": 25, "percent_of_modes": [0, 1, 2, 3, 6, 5, 8, 8, 10, 7, 7, 11, 8, 4, 7, 9, 6, 0]}, "mean_frequency_cm-1": 252, "mean_frequency_by_element_cm-1": {"Mg": 268, "Mn": 192, "Al": 268, "S": 250}, "debye_temperature_of_the_mean_frequency_K": 484, "widest_gap_cm-1": 0, "zero_point_energy_meV_per_atom": 46.9, "vibrational_free_energy_meV_per_atom": {"50 K": 47, "100 K": 45, "200 K": 34, "298 K": 13, "600 K": -90, "1000 K": -285}, "vibrational_entropy_J_per_K_mol_atoms": {"50 K": 1.3, "100 K": 5.7, "200 K": 15.9, "298 K": 24.1, "600 K": 40.3, "1000 K": 52.8}, "isochoric_heat_capacity_J_per_K_mol_atoms": {"50 K": 3.1, "100 K": 10.3, "200 K": 18.8, "298 K": 21.8, "600 K": 24.1, "1000 K": 24.6}, "isochoric_specific_heat_at_298_K_J_per_g_K": 0.692, "mean_on_site_force_constant_N_per_m": {"Mg": 116, "Mn": 140, "Al": 128, "S": 136}, "rms_displacement_along_one_axis_at_298_K_Å": {"Mg": 0.097, "Mn": 0.09, "Al": 0.096, "S": 0.095}, "rms_displacement_along_one_axis_at_0_K_Å": {"Mg": 0.056, "Mn": 0.045, "Al": 0.054, "S": 0.051}, "rms_displacement_by_axis_at_298_K_Å": {"Mg": {"c": 0.098, "perpendicular to c": 0.096}, "Mn": {"c": 0.087, "perpendicular to c": 0.092}, "Al": {"c": 0.099, "perpendicular to c": 0.094}, "S": {"c": 0.101, "perpendicular to c": 0.091}}}, "structure": {"cell": {"a": 7.204, "c": 17.741}, "sites": [["Mg", "6c", 0, 0, 0.3749], ["Mn", "3a", 0, 0, 0], ["Al", "9d", 0.5, 0, 0.5], ["S", "6c", 0, 0, 0.2385], ["S", "18h", 0.1519, 0.8481, 0.0892]], "relaxed_in": "r²SCAN", "starting_structure": "a calculated one from the Materials Project"}, "ground_state": {"method": "r²SCAN", "program": "dft", "energy_above_hull_meV_per_atom": 31, "magnetic_order": "ferromagnetic"}, "notes_on_the_results": {"notes": ["The zone's boundary is listed only where a wave doubles the cell. The softest mode there has 62% of its kinetic energy on S and 30% on Al, and moves the atoms mostly perpendicular to c. Al moves furthest.", "The spectrum has no gap wider than 6 cm⁻¹.", "The forces are those of its calculated ferromagnetic order at 0 K.", "The remaining notes are on the crystal's structure and ground state.", "The Mn ions lie on a symmetry axis and, by a rough count from the net moment, may have their d level partly filled, and no run started from a Jahn–Teller distortion that alternates from ion to ion. So r²SCAN could have missed a gap that needs such a distortion, or an order of the orbitals or charges.", "The ground state's Fermi level lies about 0.4 eV below a gap of about 0.9 eV, with 1 hole between them for every 14 atoms."]}, "run_times": {"this_property": ["r²SCAN single point, 49 runs (spin-polarised): from 12 s (14 atoms, 6×6×6 k-mesh) to 77 s (28 atoms, 108 k-points) on 16 vCPUs, summing to 39 min.", "phonopy, phonon spectrum and thermal properties from given force constants (14 atoms): 2 s on 4 vCPUs (AMD EPYC).", "phonopy, phonon density of states from given force constants (14 atoms): 1 s on 4 vCPUs (AMD EPYC).", "phonopy, phonon dispersion from given force constants (14 atoms): 1 s on 4 vCPUs (AMD EPYC).", "Together these used 10 vCPU-hours."]}}